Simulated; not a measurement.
{"formula": "C11H11Fe2NO7S2", "space_group": "P-1", "property": "orbital make-up of the electronic states", "method": {"name": "r²SCAN+rVV10, with Löwdin's projections of the states", "program": "our DFT code", "known_error": "In our tests on 61 crystals, our DFT code and VASP agreed within 0.05 eV on a centre and 1 point on a share nine times in ten, but another choice of orbitals often changes a share by 10 to 60% of itself, and typically moves a centre by 0.1 eV, or by 0.3 for an early metal's d and 0.7 for a metal's p."}, "notes": ["Our DFT code projects the states on free atoms' orbitals, made orthogonal by Löwdin's method, and our own script averages over energy, so counts and shares are approximate.", "A shell's centre is the mean energy of the middle 80% of its filled states, over all its element's atoms, and its marks are the means around their 10% and 90% points. Its count includes its share of the bonds, so a formally empty shell has one too.", "Energies are from the valence-band top, and states are counted down to −12 eV. A shell may have gaps between its marks, so its centre is a mean and needn't be a level. Weight in a distant band can pull a mark far out, and the centre too.", "The shares of the highest filled and the lowest empty state are means over any states that are degenerate with them. Those within 0.3 eV can differ, since a flatter band nearby can outweigh that state.", "The rest of the states lies in shells that aren't named, such as most elements' outer s, or in no orbital, as between the atoms. Most metals' empty p shells aren't projected on, so their neighbours' counts and shares take in part of that weight.", "The remaining notes are on the crystal's structure and ground state.", "In a crystal of molecules, the gap in r²SCAN+rVV10 was typically 35 to 45% narrower than by G₀W₀ in our tests."], "caution": "Some of these results are doubtful; see the notes after them.", "values": {"filled_shells": {"N 2p": {"electrons_per_atom": 3.5, "centre_eV": -4.27, "lower_mark_eV": -9.9, "upper_mark_eV": -0.1}, "H 1s": {"electrons_per_atom": 0.7, "centre_eV": -5.47, "lower_mark_eV": -10.3, "upper_mark_eV": -1.4}, "Fe 3d": {"electrons_per_atom": 6.9, "centre_eV": -1.96, "lower_mark_eV": -6.0, "upper_mark_eV": -0.5}, "C 2p": {"electrons_per_atom": 2.5, "centre_eV": -5.79, "lower_mark_eV": -8.3, "upper_mark_eV": -2.7}, "O 2p": {"electrons_per_atom": 4.4, "centre_eV": -6.07, "lower_mark_eV": -8.9, "upper_mark_eV": -1.9}, "S 3p": {"electrons_per_atom": 4.2, "centre_eV": -2.9, "lower_mark_eV": -6.6, "upper_mark_eV": -0.7}}, "shares_within_0.3_eV_of_the_valence_band_top_percent": {"N 2p": 46, "H 1s": 15, "S 3p": 11, "Fe 3d": 10, "C 2p": 6, "O 2p": 5, "the rest": 7}, "shares_within_0.3_eV_of_the_conduction_band_bottom_percent": {"Fe 3d": 49, "S 3p": 15, "C 2p": 13, "O 2p": 6, "H 1s": 1, "the rest": 16}, "shares_of_the_highest_filled_state_percent": {"N 2p": 46, "H 1s": 14, "S 3p": 12, "Fe 3d": 11, "C 2p": 6, "O 2p": 4, "the rest": 7}, "shares_of_the_lowest_empty_state_percent": {"Fe 3d": 49, "S 3p": 15, "C 2p": 13, "O 2p": 6, "H 1s": 1, "the rest": 16}}, "structure": {"cell": {"a": 7.298, "b": 9.504, "c": 11.96, "alpha": 72.78, "beta": 77.31, "gamma": 86.24}, "sites": [["N", "2i", 0.2136, 0.3529, 0.282], ["H", "2i", 0.027, 0.3871, 0.4355], ["H", "2i", 0.0723, 0.6647, 0.7284], ["H", "2i", 0.1035, 0.3038, 0.1523], ["H", "2i", 0.1783, 0.1292, 0.3917], ["H", "2i", 0.2719, 0.3923, 0.4316], ["H", "2i", 0.3014, 0.1592, 0.242], ["H", "2i", 0.3182, 0.7128, 0.526], ["H", "2i", 0.2978, 0.9067, 0.5067], ["H", "2i", 0.42, 0.8384, 0.3867], ["H", "2i", 0.445, 0.7137, 0.696], ["H", "2i", 0.4565, 0.9086, 0.656], ["Fe", "2i", 0.0631, 0.2833, 0.7731], ["Fe", "2i", 0.2742, 0.6992, 0.1272], ["C", "2i", 0.0671, 0.1308, 0.7155], ["C", "2i", 0.0683, 0.3688, 0.2156], ["C", "2i", 0.1425, 0.1794, 0.9024], ["C", "2i", 0.166, 0.4207, 0.377], ["C", "2i", 0.2688, 0.3763, 0.6831], ["C", "2i", 0.27, 0.7859, 0.9754], ["C", "2i", 0.2818, 0.201, 0.3195], ["C", "2i", 0.3728, 0.8529, 0.1456], ["C", "2i", 0.3897, 0.8192, 0.4833], ["C", "2i", 0.4676, 0.1901, 0.3584], ["C", "2i", 0.4741, 0.5858, 0.1119], ["O", "2i", 0.0619, 0.0333, 0.6783], ["O", "2i", 0.1857, 0.1163, 0.9907], ["O", "2i", 0.2575, 0.8388, 0.8779], ["O", "2i", 0.4022, 0.4411, 0.6275], ["O", "2i", 0.3928, 0.4841, 0.9004], ["O", "2i", 0.4352, 0.9529, 0.1591], ["O", "2i", 0.437, 0.1817, 0.4818], ["S", "2i", 0.0439, 0.5574, 0.1214], ["S", "2i", 0.1647, 0.6226, 0.3266]], "relaxed_in": "r²SCAN+rVV10", "starting_structure": "a measured one from the Crystallography Open Database"}, "ground_state": {"method": "r²SCAN+rVV10", "program": "our DFT code", "energy_above_hull_meV_per_atom": 298, "magnetic_order": "none"}, "notes_on_the_results": {"notes": ["What a shell has below the lowest energy that is counted, as in the 2s bands of N, O and F, is left out, so its count can be short. That limit may run through a band here, so the marks and centres of H 1s may depend on it.", "The remaining notes are on the crystal's structure and ground state.", "Its volume ends 6% smaller than in the measured structure from which it began. The calculation leaves out thermal and zero-point expansion."]}, "run_times": {"this_property": ["Our DFT code, r²SCAN+rVV10 single point with density of states (68 atoms, 36 k-points, 240-point k-mesh for the density of states): 5.1 min on 16 vCPUs (Intel Xeon)."]}}